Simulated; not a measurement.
{"formula": "Hg2CdS3", "space_group": "Cmc2_1", "property": "surface energy and band edges", "of": {"face": "(1 0 0)", "termination": "HgS, with CdS at 2.07 Å beneath it as cut"}, "method": {"name": "r²SCAN+rVV10 on a slab, with HSE06 for the band edges that are marked so", "program": "dft", "known_error": "In our tests on ten faces, ionisation energies were on average 0.4 eV off in HSE06 and 0.8 in r²SCAN, and up to 1.1 and 1.7 too low (MgO), and seven faces' affinities 0.3 and 0.4 eV off on average, and up to 0.9 and 1.2; the surface energy is untested."}, "notes": ["The cut breaks 8.2 Hg–S (2.55 Å) bonds per nm², for the two new faces together.", "The slab is bare and stoichiometric. A learned potential (PET-OMat) chose its cut and starting positions, from which r²SCAN+rVV10 relaxed it, with its middle held. A reconstruction may have been missed.", "The values leave out spin–orbit coupling."], "caution": "Some of these results are doubtful; see the notes after them.", "structure": {"cell": {"a": 12.475, "b": 7.204, "c": 6.789}, "sites": [["Hg", "8b", 0.1667, 0.1674, 0], ["Cd", "4a", 0, 0.3338, 0.4987], ["S", "4a", 0, 0.3359, 0.1254], ["S", "8b", 0.1655, 0.1673, 0.6227]], "relaxed_in": "r²SCAN+rVV10", "starting_structure": "a calculated one from the Alexandria database", "slab": {"atoms": 36, "thickness_A": 18.7, "surface_cell": {"a": 6.79, "b": 7.2, "gamma": 90.0}}}, "values": {"surface_energy_J_per_m2": 0.32, "ionisation_energy_eV": 5.3, "electron_affinity_eV": 4.89, "ionisation_energy_hse06_eV": 5.62, "electron_affinity_hse06_eV": 4.59, "gap_at_face_eV": 0.41, "tensile_surface_stress_averaged_over_directions_N_per_m": 0.2, "outer_atoms_move_out_from_slab_middle_A": {"S": 0.02, "Hg": -0.29}}, "ground_state": {"method": "r²SCAN+rVV10", "program": "dft", "energy_above_hull_meV_per_atom": 32, "magnetic_order": "none"}, "notes_on_the_results": {"notes": ["Relaxing moves Hg atoms by up to 1.2 Å, so the values are of a face that has rearranged, and may no longer end as it was cut.", "The remaining notes are on the crystal's structure and ground state.", "In r²SCAN+rVV10, a gap as narrow as this crystal's is often half the real one, or less."]}, "run_times": {"this_property": ["The learned potential PET-OMat, first guess at the structure, which DFT may not use (12 atoms): 11 s on 4 vCPUs (AMD EPYC).", "The learned potential PET-OMat, screening and relaxations of candidate slabs, 3 runs (at most 128 atoms): from 39 s (1 face) to 3.9 min (12 faces) on 16 vCPUs (Intel Xeon), summing to 5.3 min.", "r²SCAN+rVV10 relaxation in a fixed cell, 7 runs (cell with vacuum): from 22 s (24 atoms, 16 k-points, 7 steps) to 86 s (36 atoms, 16 k-points, 6 steps) on 16 vCPUs (AMD EPYC), summing to 6.5 min.", "r²SCAN+rVV10 single point, 9 runs (cell with vacuum): from 16 s (24 atoms, 9 k-points) to 45 s (36 atoms, 20 k-points) on 16 vCPUs (AMD EPYC), summing to 4.7 min.", "r²SCAN+rVV10 single point, 5 runs: from 27 s (24 atoms, 9 k-points, cell with vacuum) to 41 s (12 atoms, 150 k-points) on 4 vCPUs (AMD EPYC), summing to 2.8 min.", "r²SCAN+rVV10 single point with band energies, 3 runs (36 atoms, 20 k-points, cell with vacuum): from 48 s (bands at 16 k-points) to 70 s (bands at 20 k-points) on 16 vCPUs (AMD EPYC), summing to 2.9 min.", "r²SCAN+rVV10 single point with band energies (12 atoms, 64 k-points, bands at 1 k-point): 21 s on 4 vCPUs (AMD EPYC).", "HSE06 single point (12 atoms, 64 k-points): 36 s on 16 vCPUs (AMD EPYC).", "HSE06 single point, 3 runs (24 atoms, 9 k-points, cell with vacuum): 66 to 79 s each on 16 vCPUs (AMD EPYC), summing to 3.5 min.", "Together these used 6.5 vCPU-hours.", "These runs were for 4 cuts of its faces together."]}}